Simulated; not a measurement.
{"series": "A molecule breaks one of a surface atom's bonds (the etchant: X₂; the proton's relay: none; the surface: Si(111), with one H on each top Si atom; the site: 1; the bond: to *Si (a back bond); the atom's end groups: X₃; the atom's bonds to the solid: 1; the earlier steps: 2 × HX)", "what_changes": "the halogen X", "about": "These values are gathered from the members' own records, and the series may have further members that aren't given here. A pair of members is compared in the methods that have both. The methods disagree on it if two put it in opposite orders, each by more than any stated margin, and it's otherwise too close to tell if one is within that margin. Signs are counted likewise. A percentage is null where the mean size is within the margin. Agreement between methods doesn't show that they're right.", "quantities": [{"quantity": "the adsorption energy, in eV", "methods_and_checks": ["Plane-wave PAW DFT on slabs in VASP 6.6.1, with no zero-point terms. A learned potential proposed the structures, r²SCAN+rVV10 converged them, and any other method is a single point on those. Where 17 saddles from the same search were set against experiments, mostly for small molecules on silicon and metals, r²SCAN+rVV10's energy from the gas was off by 0.38 eV on average (70% of their mean size), and too low in 16. Against seven measured activation energies of eliminations from silanes, halodisilanes and germanes in the gas, r²SCAN+rVV10 with zero-point terms was off by 0.18 eV on average (8%), and missed our mark on the changes between like reactions (0.28 eV off, or about 100% of their mean size). On those molecules ωB97M-V (7%) and CCSD(T) (5%) met our marks. The highest step of one atom's removal didn't predict the measured activation energies of eight whole etches of Si and SiO₂, and missed our mark. Three of those, all by halogens or their atoms, had a stage for which no path to a stable product was found, and the other five were off by 0.8 eV on average (about 80%). These checks, and any counts of repeated searches, are from calculations in our DFT code, another code. The quickest 26 of 28 steps that were searched afresh in both codes had the same sort of outcome, though in one a search found only a part of the path. Their r²SCAN+rVV10 barriers and other energies differed by a mean 0.018 eV (under 2%), and by at most 0.05 eV but for two reaction energies (0.13 and 0.28 eV), whose searches probably found different products. The other 2 weren't compared. RPBE has no dispersion term, so can put a state that dispersion binds, as it does a large adsorbed molecule, far too high. The methods' agreement is therefore also counted without it."], "members": [{"member": "Br", "note": "Its own record lists a doubt. A search for the etchant's first reaction there has a record of its own. Earlier steps left its group in a pit, and the value includes the relief of any strain there.", "r²SCAN+rVV10": -0.34, "HSE06-D3(BJ)": -0.41, "rev-vdW-DF2": -0.38, "RPBE": 0.06}, {"member": "I", "note": "Its own record lists a doubt. Earlier steps left its group in a pit, and the value includes the relief of any strain there.", "r²SCAN+rVV10": -0.53, "HSE06-D3(BJ)": -0.71, "rev-vdW-DF2": -0.62, "RPBE": 0.04}], "agreement": {"margin": 0.03, "all methods but RPBE": {"on_each_member's_sign": {"agree": 2, "disagree": 0}, "on_each_pair's_order": {"agree": 1, "disagree": 0}}, "all methods": {"on_each_member's_sign": {"agree": 0, "disagree": 2}, "on_each_pair's_order": {"agree": 0, "disagree": 0, "too_close_to_tell": 1}}, "HSE06-D3(BJ) against r²SCAN+rVV10": {"on_each_member's_sign": {"agree": 2, "disagree": 0}, "on_each_pair's_order": {"agree": 1, "disagree": 0}, "mean_difference": -0.125, "mean_absolute_difference_as_percent_of_the_mean_size": 28.7, "mean_absolute_difference_in_changes_between_members_as_percent_of_their_mean_size": 57.9}, "rev-vdW-DF2 against r²SCAN+rVV10": {"on_each_member's_sign": {"agree": 2, "disagree": 0}, "on_each_pair's_order": {"agree": 1, "disagree": 0}, "mean_difference": -0.065, "mean_absolute_difference_as_percent_of_the_mean_size": 14.9, "mean_absolute_difference_in_changes_between_members_as_percent_of_their_mean_size": 26.3}, "RPBE against r²SCAN+rVV10": {"on_each_member's_sign": {"agree": 0, "disagree": 2}, "on_each_pair's_order": {"agree": 0, "disagree": 0, "too_close_to_tell": 1}, "mean_difference": 0.485, "mean_absolute_difference_as_percent_of_the_mean_size": 111.5, "mean_absolute_difference_in_changes_between_members_as_percent_of_their_mean_size": 89.5}}}, {"quantity": "the reaction energy, in eV", "methods_and_checks": ["Plane-wave PAW DFT on slabs in VASP 6.6.1, with no zero-point terms. A learned potential proposed the structures, r²SCAN+rVV10 converged them, and any other method is a single point on those. Where 17 saddles from the same search were set against experiments, mostly for small molecules on silicon and metals, r²SCAN+rVV10's energy from the gas was off by 0.38 eV on average (70% of their mean size), and too low in 16. Against seven measured activation energies of eliminations from silanes, halodisilanes and germanes in the gas, r²SCAN+rVV10 with zero-point terms was off by 0.18 eV on average (8%), and missed our mark on the changes between like reactions (0.28 eV off, or about 100% of their mean size). On those molecules ωB97M-V (7%) and CCSD(T) (5%) met our marks. The highest step of one atom's removal didn't predict the measured activation energies of eight whole etches of Si and SiO₂, and missed our mark. Three of those, all by halogens or their atoms, had a stage for which no path to a stable product was found, and the other five were off by 0.8 eV on average (about 80%). These checks, and any counts of repeated searches, are from calculations in our DFT code, another code. The quickest 26 of 28 steps that were searched afresh in both codes had the same sort of outcome, though in one a search found only a part of the path. Their r²SCAN+rVV10 barriers and other energies differed by a mean 0.018 eV (under 2%), and by at most 0.05 eV but for two reaction energies (0.13 and 0.28 eV), whose searches probably found different products. The other 2 weren't compared. RPBE has no dispersion term, so can put a state that dispersion binds, as it does a large adsorbed molecule, far too high. The methods' agreement is therefore also counted without it."], "members": [{"member": "Br", "note": "Its own record lists a doubt. A search for the etchant's first reaction there has a record of its own. Earlier steps left its group in a pit, and the value includes the relief of any strain there.", "r²SCAN+rVV10": -2.64, "HSE06-D3(BJ)": -2.33, "rev-vdW-DF2": -2.3, "RPBE": -2.94}, {"member": "I", "note": "Its own record lists a doubt. Earlier steps left its group in a pit, and the value includes the relief of any strain there.", "r²SCAN+rVV10": -1.69, "HSE06-D3(BJ)": -1.38, "rev-vdW-DF2": -1.41, "RPBE": -2.13}], "agreement": {"margin": 0.03, "all methods but RPBE": {"on_each_member's_sign": {"agree": 2, "disagree": 0}, "on_each_pair's_order": {"agree": 1, "disagree": 0}}, "all methods": {"on_each_member's_sign": {"agree": 2, "disagree": 0}, "on_each_pair's_order": {"agree": 1, "disagree": 0}}, "HSE06-D3(BJ) against r²SCAN+rVV10": {"on_each_member's_sign": {"agree": 2, "disagree": 0}, "on_each_pair's_order": {"agree": 1, "disagree": 0}, "mean_difference": 0.31, "mean_absolute_difference_as_percent_of_the_mean_size": 14.3, "mean_absolute_difference_in_changes_between_members_as_percent_of_their_mean_size": 0.0}, "rev-vdW-DF2 against r²SCAN+rVV10": {"on_each_member's_sign": {"agree": 2, "disagree": 0}, "on_each_pair's_order": {"agree": 1, "disagree": 0}, "mean_difference": 0.31, "mean_absolute_difference_as_percent_of_the_mean_size": 14.3, "mean_absolute_difference_in_changes_between_members_as_percent_of_their_mean_size": 6.3}, "RPBE against r²SCAN+rVV10": {"on_each_member's_sign": {"agree": 2, "disagree": 0}, "on_each_pair's_order": {"agree": 1, "disagree": 0}, "mean_difference": -0.37, "mean_absolute_difference_as_percent_of_the_mean_size": 17.1, "mean_absolute_difference_in_changes_between_members_as_percent_of_their_mean_size": 14.7}}}]}